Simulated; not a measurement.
{"formula": "ScRh3Al2", "space_group": "P-3m1", "property": "orbital make-up of the electronic states", "method": {"name": "r²SCAN, with Löwdin's projections of the states", "program": "our DFT code", "known_error": "In our tests on 61 crystals, our DFT code and VASP agreed within 0.05 eV on a centre and 1 point on a share nine times in ten, but another choice of orbitals often changes a share by 10 to 60% of itself, and typically moves a centre by 0.1 eV, or by 0.3 for an early metal's d and 0.7 for a metal's p."}, "notes": ["Our DFT code projects the states on free atoms' orbitals, made orthogonal by Löwdin's method, and our own script averages over energy, so counts and shares are approximate.", "A shell's centre is the mean energy of the middle 80% of its filled states, over all its element's atoms, and its marks are the means around their 10% and 90% points. Its count includes its share of the bonds, so a formally empty shell has one too.", "Energies are from the Fermi level, and states are counted down to −12 eV, or −17 for Sc 3d and Al 3p. A shell may have gaps between its marks, so its centre is a mean and needn't be a level. Weight in a distant band can pull a mark far out, and the centre too.", "Densities of states are of both spins, and are converged to about 5%, except beside narrow peaks and in dips. Those at the Fermi level are averaged over about 0.1 eV, so beside a steep edge they take in its tail.", "The rest of the states lies in shells that aren't named, such as most elements' outer s, or in no orbital, as between the atoms. Most metals' empty p shells aren't projected on, so their neighbours' counts and shares take in part of that weight.", "The d shell of Sc is wide enough to take in part of the neighbours' states, so its weight in the filled states and at the Fermi level can be too high."], "structure": {"cell": {"a": 4.317, "c": 10.598}, "sites": [["Sc", "2d", "1/3", "2/3", 0.17], ["Rh", "2c", 0, 0, 0.2606], ["Rh", "2d", "1/3", "2/3", 0.4231], ["Rh", "2d", "1/3", "2/3", 0.9151], ["Al", "1a", 0, 0, 0], ["Al", "1b", 0, 0, 0.5], ["Al", "2d", "1/3", "2/3", 0.6629]], "relaxed_in": "r²SCAN", "starting_structure": "a calculated one from the Alexandria database"}, "values": {"filled_shells": {"Sc 3d": {"electrons_per_atom": 1.8, "centre_eV": -3.24, "lower_mark_eV": -5.8, "upper_mark_eV": -0.9}, "Rh 4d": {"electrons_per_atom": 8.4, "centre_eV": -3.25, "lower_mark_eV": -5.1, "upper_mark_eV": -1.8}, "Al 3p": {"electrons_per_atom": 2.1, "centre_eV": -4.06, "lower_mark_eV": -6.9, "upper_mark_eV": -1.3}}, "states_at_the_fermi_level_per_eV_per_atom": 0.17, "mean_states_per_eV_per_atom_in_ranges_from_the_fermi_level": {"−1.5 to 0 eV": 0.28, "−0.3 to 0 eV": 0.14, "0 to 0.3 eV": 0.22, "0 to 1.5 eV": 0.46}, "shares_at_the_fermi_level_percent": {"Rh 4d": 49, "Al 3p": 26, "Sc 3d": 17, "the rest": 9}, "states_at_the_fermi_level_per_eV_per_atom_of_its_element": {"Sc 3d": 0.17, "Rh 4d": 0.16, "Al 3p": 0.13}}, "ground_state": {"method": "r²SCAN", "program": "our DFT code", "energy_above_hull_meV_per_atom": 6, "magnetic_order": "none"}, "notes_on_the_results": {"notes": ["Within 1.5 eV of the Fermi level the density of states, per eV and atom and averaged over about 0.1 eV, is highest (0.78) at +0.50 eV. It stays above half of that from +0.33 to +1.33 eV. Within 1.5 eV of the Fermi level it is lowest (0.14) at −0.35 eV."]}, "run_times": {"this_property": ["Our DFT code, r²SCAN single point with density of states (12 atoms, 400 k-points, 2,268-point k-mesh for the density of states): 22 s on 16 vCPUs (AMD EPYC)."]}}